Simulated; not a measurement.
{"formula": "LaNi2GeAs", "space_group": "P4/nmm", "property": "relaxed structure and formation energy", "method": {"name": "r²SCAN", "program": "dft", "known_error": "On compounds other than oxides and halides in our tests, it missed measured formation enthalpies by 0.06 eV per atom and volumes by 1.6% on average. Its competing phases and elements may have used any of our builds. Put on one zero, their energies agreed within 0.13 meV per atom in nine of ten, but about one magnetic run in fifty ended in another state."}, "notes": ["A learned potential took the relaxation's first steps, and DFT finished it. No distortion of lower symmetry was looked for, except any that an order of spins or orbitals brings, so the crystal may be unstable against one.", "The hull is built from a list of measured and predicted phases of these elements, in the same method. Most of those were relaxed by a learned potential and then loosely by DFT, which in a few left the potential's cell as it was.", "In our tests the cohesive energies of 22 transition metals missed by 0.4 eV per atom on average, and a compound carries its elements' errors in proportion.", "The states at the Fermi level are averaged over about 0.1 eV.", "A label such as Ni1 counts that element's sites, in the structure's order.", "Our list of phases has no other structure of this formula, so none was compared."], "values": {"formation_energy_eV_per_atom": -0.855, "energy_above_hull_meV_per_atom": 37, "cohesive_energy_eV_per_atom": 4.85, "band_gap_eV": 0.0, "states_at_fermi_level_per_eV_per_atom": 0.48, "unenhanced_sommerfeld_coefficient_mJ_per_K2_per_mol_of_atoms": 1.12, "density_g_per_cm3": 7.94, "volume_Å3_per_atom": 16.89, "magnetic_order": "none", "dimensions_of_bonding": 3, "is_polar": false, "nearest_neighbours_Å": {"Ni–Ge": 2.4, "Ni–As": 2.42, "La–As": 3.16}, "neighbours": {"La": "4 As at 3.16 Å, 8 Ni (4 at 3.18 and 4 at 3.21 Å) and 4 Ge at 3.23 Å [1 more As at 3.65 Å]", "Ni1": "4 As at 2.43 Å, 4 Ni at 2.95 Å and 4 La at 3.18 Å [NiAs₄ tetrahedron, angles 105 to 118°]", "Ni2": "4 Ge at 2.40 Å, 1 As at 2.42 Å and 4 La at 3.21 Å", "Ge": "4 Ni at 2.40 Å, 4 Ge at 2.95 Å and 4 La at 3.23 Å", "As": "5 Ni (1 at 2.42 and 4 at 2.43 Å) and 4 La at 3.16 Å"}, "lowest_mixture_of_other_formulas": [{"formula": "LaAs", "space_group": "Fm-3m", "share_of_atoms": 0.4, "formation_energy_eV_per_atom": -1.838, "structure_is_from": "the Materials Project"}, {"formula": "Ni5Ge3", "space_group": "C2/c", "share_of_atoms": 0.4, "formation_energy_eV_per_atom": -0.27, "structure_is_from": "the Materials Project"}, {"formula": "Ni3Ge", "space_group": "Pm-3m", "share_of_atoms": 0.2, "formation_energy_eV_per_atom": -0.244, "structure_is_from": "the Materials Project"}], "energy_above_that_mixture_meV_per_atom": 37}, "structure": {"origin_choice": 2, "cell": {"a": 4.166, "c": 9.728}, "sites": [["La", "2c", 0.25, 0.25, 0.2467], ["Ni", "2a", 0.75, 0.25, 0], ["Ni", "2c", 0.25, 0.25, 0.6232], ["Ge", "2b", 0.75, 0.25, 0.5], ["As", "2c", 0.25, 0.25, 0.872]], "relaxed_in": "r²SCAN", "before_relaxation": {"source": "a calculated one from the Open Quantum Materials Database", "space_group": "P4/nmm", "origin_choice": 2, "cell": {"a": 4.186, "c": 9.81}, "sites": [["La", "2c", 0.25, 0.25, 0.2472], ["Ni", "2a", 0.75, 0.25, 0], ["Ni", "2c", 0.25, 0.25, 0.625], ["Ge", "2b", 0.75, 0.25, 0.5], ["As", "2c", 0.25, 0.25, 0.8706]]}}, "notes_on_the_results": {"notes": ["Through its 4 As, La shares edges with 4 La and 4 Ni, and corners with 4 La (La–As–La 137°) and 12 Ni. Through its 4 As, Ni1 shares edges with 4 La and 4 Ni, and corners with 8 La and 8 Ni (Ni–As–Ni 118 to 121°). Through its 1 As, Ni2 shares corners with 4 La and 4 Ni (Ni–As–Ni 121°). That count leaves out Ge.", "The formation energy is relative to double hcp La, ferromagnetic fcc Ni, diamond Ge and black As (not its usual form).", "The relaxed crystal is itself among the listed phases, one from OQMD.", "No lower state came from starting with parallel or opposed spins."]}, "run_times": {"relaxation_and_ground_state": ["The learned potential PET-OMat, first guess at the structure, which DFT may not use (10 atoms): 10 s on 4 vCPUs (AMD EPYC).", "r²SCAN single point, 10 runs: from 8 s (10 atoms, 196 k-points, light settings) to 34 s (20 atoms, 98 k-points, spin-polarised, light settings) on 4 vCPUs (AMD EPYC), summing to 3.0 min.", "r²SCAN single point, 2 runs (20 atoms, spin-polarised, light settings): 21 s (100 k-points) and 23 s (108 k-points) on 16 vCPUs (AMD EPYC).", "r²SCAN relaxation (10 atoms, 256 k-points, 5 steps): 9 s on 16 vCPUs (AMD EPYC).", "r²SCAN single point with band energies (10 atoms, 256 k-points, bands at 144 k-points): 10 s on 16 vCPUs (AMD EPYC).", "Together these used 29 vCPU-minutes."]}}